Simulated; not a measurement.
{"formula": "GdAu2Zn3", "space_group": "P6/mmm", "property": "relaxed structure and formation energy", "method": {"name": "r²SCAN", "program": "our DFT code", "known_error": "On alloys and other crystals with few anions or none in our tests, it missed measured formation enthalpies by 0.05 eV per atom and volumes by 1.5% on average. Its competing phases and elements may have used any of our builds. Put on one zero, their energies agreed within 0.13 meV per atom in nine of ten, but about one magnetic run in fifty ended in another state."}, "notes": ["A learned potential took the relaxation's first steps, and DFT finished it. No distortion of lower symmetry was looked for, except any that an order of spins or orbitals brings, so the crystal may be unstable against one.", "The values with spin–orbit coupling rest on a further run, with no atom moved and the spins started along c. All the others leave it out. In our tests on six compounds, our DFT code and VASP differed by 0.01 eV per atom on average in the coupling's effect on the formation energy.", "The hull is built from a list of measured and predicted phases of these elements, in the same method. Most of those were relaxed by a learned potential and then loosely by DFT, which in a few left the potential's cell as it was.", "In our tests the cohesive energies of 22 transition metals missed by 0.4 eV per atom on average, and a compound carries its elements' errors in proportion.", "The states at the Fermi level are averaged over about 0.1 eV.", "The formation energy is relative to ferromagnetic hcp Gd, fcc Au and hcp Zn.", "Our list of phases has no other structure of this formula, so none was compared.", "r²SCAN can choose the wrong magnetic order in a metal."], "caution": "Some of these results are doubtful; see the notes after them.", "structure": {"cell": {"a": 5.331, "c": 4.419}, "sites": [["Gd", "1a", 0, 0, 0], ["Au", "2c", "1/3", "2/3", 0], ["Zn", "3g", 0.5, 0, 0.5]], "relaxed_in": "r²SCAN", "before_relaxation": {"source": "a calculated one from the Open Quantum Materials Database", "space_group": "P6/mmm", "cell": {"a": 5.359, "c": 4.475}, "sites": [["Gd", "1a", 0, 0, 0], ["Au", "2c", "1/3", "2/3", 0], ["Zn", "3g", 0.5, 0, 0.5]]}}, "values": {"formation_energy_eV_per_atom": -0.516, "energy_above_hull_meV_per_atom": 0, "cohesive_energy_eV_per_atom": 3.06, "band_gap_eV": 0.0, "states_at_fermi_level_per_eV_per_atom": 0.42, "unenhanced_sommerfeld_coefficient_mJ_per_K2_per_mol_of_atoms": 0.98, "density_g_per_cm3": 11.41, "volume_Å3_per_atom": 18.13, "magnetic_order": "ferromagnetic", "kind_of_order_is_decided_in_this_method": false, "net_moment_μB_per_formula_unit": 7.4, "formation_energy_with_spin_orbit_eV_per_atom": -0.532, "band_gap_with_spin_orbit_eV": 0.0, "states_at_fermi_level_with_spin_orbit_per_eV_per_atom": 0.4, "dimensions_of_bonding": 3, "is_polar": false, "nearest_neighbours_Å": {"Zn–Zn": 2.67, "Au–Zn": 2.69, "Gd–Au": 3.08}, "neighbours": {"Gd": "6 Au at 3.08 Å and 12 Zn at 3.46 Å", "Au": "6 Zn at 2.69 Å, 3 Gd at 3.08 Å and 3 Au at 3.08 Å", "Zn": "4 Zn at 2.67 Å, 4 Au at 2.69 Å and 4 Gd at 3.46 Å [icosahedron]"}, "lowest_mixture_of_other_formulas": [{"formula": "Gd3Au4Zn7", "space_group": "C2/m", "share_of_atoms": 0.646, "formation_energy_eV_per_atom": -0.551, "structure_is_by_analogy": true}, {"formula": "GdAu6Zn6", "space_group": "P6/mmm", "share_of_atoms": 0.318, "formation_energy_eV_per_atom": -0.397, "structure_is_by_analogy": true}, {"formula": "Gd2AuZn16", "space_group": "R3m", "share_of_atoms": 0.036, "formation_energy_eV_per_atom": -0.299, "structure_is_by_analogy": true}], "energy_above_that_mixture_meV_per_atom": -23}, "notes_on_the_results": {"notes": ["The relaxed crystal is itself among the listed phases, one from OQMD.", "The magnetic order is undecided, since the lowest states are too close to rank with confidence."]}, "run_times": {"relaxation_and_ground_state": ["The learned potential PET-OMat, first guess at the structure, which DFT may not use (6 atoms): 10 s on 4 vCPUs (AMD EPYC).", "Our DFT code, r²SCAN single point, 6 runs (spin-polarised): from 9 s (6 atoms, 5×5×5 k-mesh) to 32 s (6 atoms, 1,200 k-points) on 4 vCPUs (Intel Xeon), summing to 1.7 min.", "Our DFT code, r²SCAN single point, 3 runs (12 atoms, spin-polarised): from 11 s (192 k-points, light settings) to 47 s (600 k-points) on 16 vCPUs (Intel Xeon), summing to 76 s.", "Our DFT code, r²SCAN relaxation, 2 runs (spin-polarised, 4 steps): 25 s (6 atoms, 441 k-points) and 35 s (12 atoms, 600 k-points) on 16 vCPUs (Intel Xeon).", "Our DFT code, r²SCAN single point with band energies (6 atoms, 1,200 k-points, bands at 182 k-points, spin-polarised): 13 s on 16 vCPUs (Intel Xeon).", "Our DFT code, r²SCAN single point with density of states (6 atoms, 252 k-points, 2,016-point k-mesh for the density of states, spin-polarised): 26 s on 4 vCPUs (Intel Xeon).", "Our DFT code, r²SCAN+SOC single point with density of states (6 atoms, 252 k-points, 2,016-point k-mesh for the density of states): 18 s on 16 vCPUs (Intel Xeon).", "Together these used 54 vCPU-minutes."]}}